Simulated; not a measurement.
{"formula": "C6H14N8O10S", "space_group": "C2/c", "property": "orbital make-up of the electronic states", "method": {"name": "r²SCAN+rVV10, with Löwdin's projections of the states", "program": "our DFT code", "known_error": "In our tests on 61 crystals, our DFT code and VASP agreed within 0.05 eV on a centre and 1 point on a share nine times in ten, but another choice of orbitals often changes a share by 10 to 60% of itself, and typically moves a centre by 0.1 eV, or by 0.3 for an early metal's d and 0.7 for a metal's p."}, "notes": ["Our DFT code projects the states on free atoms' orbitals, made orthogonal by Löwdin's method, and our own script averages over energy, so counts and shares are approximate.", "A shell's centre is the mean energy of the middle 80% of its filled states, over all its element's atoms, and its marks are the means around their 10% and 90% points. Its count includes its share of the bonds, so a formally empty shell has one too.", "Energies are from the valence-band top, and states are counted down to −12 eV. A shell may have gaps between its marks, so its centre is a mean and needn't be a level. Weight in a distant band can pull a mark far out, and the centre too.", "The shares of the highest filled and the lowest empty state are means over any states that are degenerate with them. Those within 0.3 eV can differ, since a flatter band nearby can outweigh that state.", "The rest of the states lies in shells that aren't named, such as most elements' outer s, or in no orbital, as between the atoms.", "The remaining notes are on the crystal's structure and ground state.", "In a crystal of molecules, the gap in r²SCAN+rVV10 was typically 35 to 45% narrower than by G₀W₀ in our tests."], "caution": "Some of these results are doubtful; see the notes after them.", "values": {"filled_shells": {"C 2p": {"electrons_per_atom": 1.8, "centre_eV": -6.24, "lower_mark_eV": -9.7, "upper_mark_eV": -2.2}, "H 1s": {"electrons_per_atom": 0.4, "centre_eV": -8.06, "lower_mark_eV": -11.0, "upper_mark_eV": -5.6}, "O 2p": {"electrons_per_atom": 4.8, "centre_eV": -3.58, "lower_mark_eV": -7.8, "upper_mark_eV": -0.9}, "N 2p": {"electrons_per_atom": 3.7, "centre_eV": -5.64, "lower_mark_eV": -10.6, "upper_mark_eV": -1.1}, "S 3p": {"electrons_per_atom": 1.2, "centre_eV": -6.07, "lower_mark_eV": -7.8, "upper_mark_eV": -4.3}}, "shares_within_0.3_eV_of_the_valence_band_top_percent": {"N 2p": 75, "O 2p": 12, "C 2p": 12, "the rest": 1}, "shares_within_0.3_eV_of_the_conduction_band_bottom_percent": {"C 2p": 37, "N 2p": 35, "O 2p": 23, "H 1s": 1, "the rest": 4}, "shares_of_the_highest_filled_state_percent": {"N 2p": 83, "C 2p": 13, "O 2p": 3, "the rest": 1}, "shares_of_the_lowest_empty_state_percent": {"C 2p": 37, "N 2p": 35, "O 2p": 22, "H 1s": 1, "the rest": 5}}, "structure": {"cell": {"a": 18.433, "b": 5.848, "c": 13.315, "beta": 109.28}, "sites": [["C", "8f", 0.096, 0.0425, 0.0318], ["C", "8f", 0.1461, 0.2342, 0.4681], ["C", "8f", 0.171, 0.3678, 0.3913], ["H", "8f", 0.0439, 0.3409, 0.9768], ["H", "8f", 0.0539, 0.2843, 0.1102], ["H", "8f", 0.0955, 0.0599, 0.8702], ["H", "8f", 0.1131, 0.1415, 0.6767], ["H", "8f", 0.2236, 0.3433, 0.8805], ["H", "8f", 0.219, 0.4524, 0.1325], ["H", "8f", 0.2206, 0.2955, 0.2259], ["O", "8f", 0.0122, 0.4929, 0.8461], ["O", "8f", 0.0685, 0.203, 0.7654], ["O", "8f", 0.1586, 0.2958, 0.301], ["O", "8f", 0.2063, 0.4448, 0.9329], ["O", "8f", 0.2493, 0.3308, 0.1778], ["N", "8f", 0.0594, 0.2314, 0.0403], ["N", "8f", 0.1107, 0.0277, 0.444], ["N", "8f", 0.1244, 0.12, 0.6059], ["N", "8f", 0.1551, 0.2951, 0.5658], ["S", "4e", 0, 0.6469, 0.25]], "relaxed_in": "r²SCAN+rVV10", "starting_structure": "a measured one from the Crystallography Open Database"}, "ground_state": {"method": "r²SCAN+rVV10", "program": "our DFT code", "energy_above_hull_meV_per_atom": 111, "magnetic_order": "none"}, "notes_on_the_results": {"notes": ["What a shell has below the lowest energy that is counted, as in the 2s bands of N, O and F, is left out, so its count can be short. That limit may run through a band here, so the marks and centres of H 1s and N 2p may depend on it."]}, "run_times": {"this_property": ["Our DFT code, r²SCAN+rVV10 single point with density of states (78 atoms, 75 k-points, 500-point k-mesh for the density of states): 3.7 min on 16 vCPUs (Intel Xeon)."]}}